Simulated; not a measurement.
{"formula": "Sc2Ge2O7", "space_group": "Fd-3m", "property": "relaxed structure and formation energy", "method": {"name": "r²SCAN", "program": "dft", "known_error": "On oxides and halides in our tests, it missed measured formation enthalpies by 0.07 eV per atom and volumes by 1% on average. Its competing phases and elements may have used any of our builds. Put on one zero, their energies agreed within 0.13 meV per atom in nine of ten, but about one magnetic run in fifty ended in another state."}, "notes": ["A learned potential took the relaxation's first steps, and DFT finished it. No distortion of lower symmetry was looked for, except any that an order of spins or orbitals brings, so the crystal may be unstable against one.", "The hull is built from a list of measured and predicted phases of these elements, in the same method. Most of those were relaxed by a learned potential and then loosely by DFT, which in a few left the potential's cell as it was.", "In our tests the cohesive energies of 22 transition metals missed by 0.4 eV per atom on average, and a compound carries its elements' errors in proportion.", "A label such as O1 counts that element's sites, in the structure's order.", "The formation energy is relative to hcp Sc (ferromagnetic in r²SCAN, unlike the real metal; the moments lower that metal by about 40 meV per Sc atom), diamond Ge and O₂ molecules.", "The relaxed crystal is itself among the listed phases, one from the Materials Project.", "The gap in r²SCAN is typically 20 to 30% too narrow, by our tests."], "values": {"formation_energy_eV_per_atom": -2.771, "energy_above_hull_meV_per_atom": 0, "cohesive_energy_eV_per_atom": 6.02, "band_gap_eV": 4.26, "gap_is_direct": false, "least_direct_gap_eV": 4.34, "density_g_per_cm3": 5.2, "volume_Å3_per_atom": 10.08, "magnetic_order": "none", "dimensions_of_bonding": 3, "is_polar": false, "nearest_neighbours_Å": {"Ge–O": 1.87, "Sc–O": 2.08}, "neighbours": {"Sc": "8 O (2 at 2.08 and 6 at 2.34 Å, the nearest two 180° apart)", "Ge": "6 O at 1.87 Å [GeO₆ octahedron, angles 83 to 97°]", "O1": "4 Sc at 2.08 Å", "O2": "2 Ge at 1.87 Å (130° apart) and 2 Sc at 2.34 Å"}, "shortest_distances_of_other_pairs_Å": {"Sc–Sc": 3.4, "Sc–Ge": 3.4, "Ge–Ge": 3.4}, "lowest_mixture_of_other_formulas": [{"formula": "Sc2GeO5", "space_group": "C2/c", "share_of_atoms": 0.727, "formation_energy_eV_per_atom": -3.118, "structure_is_from": "the Materials Project"}, {"formula": "GeO2", "space_group": "P4_2/mnm", "share_of_atoms": 0.273, "formation_energy_eV_per_atom": -1.818, "structure_is_from": "the Materials Project"}], "energy_above_that_mixture_meV_per_atom": -8}, "structure": {"origin_choice": 2, "cell": {"a": 9.607}, "sites": [["Sc", "16c", 0, 0, 0], ["Ge", "16d", 0.5, 0.5, 0.5], ["O", "8a", 0.125, 0.125, 0.125], ["O", "48f", 0.4181, 0.125, 0.125]], "relaxed_in": "r²SCAN", "before_relaxation": {"source": "a calculated one from the Materials Project", "space_group": "Fd-3m", "origin_choice": 2, "cell": {"a": 9.624}, "sites": [["Sc", "16c", 0, 0, 0], ["Ge", "16d", 0.5, 0.5, 0.5], ["O", "8a", 0.125, 0.125, 0.125], ["O", "48f", 0.4181, 0.125, 0.125]]}}, "notes_on_the_results": {"notes": ["Through its 8 O, Sc shares edges with 6 Sc and 6 Ge. Through its 6 O, Ge shares edges with 6 Sc, and corners with 6 Ge (Ge–O–Ge 130°).", "Another structure of this formula, one built by analogy with a form of Sc₂Si₂O₇, in space group C2/m, lies 10 meV per atom above the crystal.", "No moments survive from a start with parallel spins.", "The band gap is indirect, from a point near k = (0.67, 0.67, 0) to a point near k = (0.7, 0, 0). The least direct gap lies at a point near k = (0.94, 0.06, 0.06). Here k is in the reciprocal axes of the conventional cell."]}, "run_times": {"relaxation_and_ground_state": ["The learned potential PET-MAD, first guess at the structure, which DFT may not use (22 atoms): 12 s on 4 vCPUs (AMD EPYC).", "r²SCAN single point, 2 runs (22 atoms): 6 s (4×4×4 k-mesh, spin-polarised) and 6 s (6×6×6 k-mesh) on 4 vCPUs (AMD EPYC 9R45).", "r²SCAN relaxation (22 atoms, 4×4×4 k-mesh, 5 steps): 11 s on 4 vCPUs (Intel Xeon).", "r²SCAN single point with band energies, 3 runs (22 atoms, 4×4×4 k-mesh): from 6 s (bands at 17 k-points) to 22 s (bands at 22 k-points) on 4 vCPUs, summing to 35 s.", "Together these used 4.7 vCPU-minutes."]}}